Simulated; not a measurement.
{"formula": "Ti2CoPt", "space_group": "P2/m", "property": "magnetic moments under pressure", "method": {"name": "r²SCAN, from cells of slightly less and more volume with the shape and atoms relaxed, at 0 K", "program": "dft", "known_error": "In our tests of r²SCAN on three strongly magnetic metals, the net moment's fall with pressure was within 12% of the measured one in two of them, but three times too small in YFe₂, and in 29 crystals whose d ln m/d ln V was 1 or more, another meta-GGA found no magnetic order in half, and typically differed by a factor of two in the rest."}, "notes": ["The values leave out spin–orbit coupling.", "The remaining notes are on the crystal's structure and ground state.", "r²SCAN puts the magnetic metals Cr, Fe and Co too low in energy beside many of their compounds, so one that has been made can seem unstable, most of all where that element is among its competing phases.", "r²SCAN can give a metal moments that are too large, or that the real one lacks, and can choose the wrong order."], "caution": "The crystal's structure or ground state is in some doubt; see the notes after the results.", "structure": {"cell": {"a": 4.52, "b": 2.901, "c": 8.858, "beta": 95.97}, "sites": [["Ti", "2m", 0.2282, 0, 0.3822], ["Ti", "2m", 0.2351, 0, 0.8461], ["Co", "2n", 0.2934, 0.5, 0.6121], ["Pt", "2n", 0.2699, 0.5, 0.1104]], "relaxed_in": "r²SCAN", "starting_structure": "a calculated one from the Alexandria database"}, "values": {"log_moment_slope_with_log_volume": 2.91, "hydrostatic_bulk_modulus_GPa": 169}, "ground_state": {"method": "r²SCAN", "program": "dft", "energy_above_hull_meV_per_atom": 69, "magnetic_order": "ferrimagnetic", "kind_of_order_is_decided_in_this_method": false}, "notes_on_the_results": {"notes": ["With 2% less and more volume (steps of 0.02 in ln V), and the shape and atoms relaxed, in the same magnetic order, the pressure changes by +3.52 and −3.24 GPa, which is a bulk modulus of 169 GPa. Each 1% of volume changes a by 0.22%, b by 0.42% and c by 0.35%, and the angles too.", "The integral of the spin density's size, which is 0.64 μB per atom, changes by −6.05% when squeezed and by +5.58% when stretched, so d ln m/d ln V is 2.91. The net moment changes by +0.014 and −0.010 μB per formula unit.", "The remaining notes are on the crystal's structure and ground state.", "The crystal's relaxation began in space group Pmma with 8 atoms in the primitive cell, and didn't keep that symmetry.", "The magnetic order is undecided, since an order that lay near or below parallel spins in rougher runs has no final run on this structure."]}, "run_times": {"this_property": ["r²SCAN relaxation in a fixed cell, 9 runs (16 atoms, 405 k-points, spin-polarised): from 79 s (3 steps) to 4.2 min (5 steps) on 16 vCPUs (Intel Xeon), summing to 22 min."]}}